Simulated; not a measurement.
{"formula": "PtTi3S8", "space_group": "R-3m", "property": "band gap", "method": {"name": "HSE06, without phonons or spin–orbit coupling, but for the values that name the coupling", "program": "dft", "known_error": "In our tests on nine compounds of Pd, Pt or Ir without moments, none an oxide, fluoride or chloride, HSE06 missed the measured gap by 0.3 eV on average, either way."}, "notes": ["The change that spin–orbit coupling makes to the gap is from HSE06 made self-consistent with it."], "values": {"band_gap_eV": 0.79, "gap_type": "direct", "valence_top_at": "Γ", "conduction_bottom_at": "Γ", "least_direct_gap_eV": 0.79, "band_gap_with_spin_orbit_eV": 0.73, "least_direct_gap_with_spin_orbit_eV": 0.73}, "structure": {"cell": {"a": 6.796, "c": 17.798}, "sites": [["Pt", "3a", 0, 0, 0], ["Ti", "9e", 0.5, 0, 0], ["S", "6c", 0, 0, 0.2546], ["S", "18h", 0.1652, 0.8348, 0.0799]], "relaxed_in": "r²SCAN+rVV10", "starting_structure": "a calculated one from the Alexandria database"}, "ground_state": {"method": "r²SCAN+rVV10", "program": "dft", "energy_above_hull_meV_per_atom": 63, "band_gap_eV": 0.31, "band_gap_with_spin_orbit_eV": 0.25, "magnetic_order": "none"}, "notes_on_the_results": {"notes": ["The coupling changes the ground state's gap by at most a third, and on average narrows its direct gaps by under a third of the least one, so the bands are taken not to be inverted by it.", "The remaining notes are on the crystal's structure and ground state.", "The crystal's relaxation began in space group C2/m with 12 atoms in the primitive cell, and ended within 0.03 Å of the higher symmetry of space group R-3m."]}, "run_times": {"this_property": ["HSE06 single point (12 atoms, 4×4×4 k-mesh): 20 s on 16 vCPUs (AMD EPYC).", "HSE06 single point, 3 runs (12 atoms): from 53 s (36 k-points) to 63 s (4×4×4 k-mesh) on 16 vCPUs (AMD EPYC), summing to 2.9 min.", "HSE06 single point with band energies, 2 runs (12 atoms, bands at 3 k-points): 24 s (36 k-points) and 24 s (48 k-points) on 16 vCPUs (AMD EPYC).", "HSE06+SOC single point (12 atoms, 48 k-points): 1.9 min on 16 vCPUs (AMD EPYC).", "HSE06+SOC single point with band energies (12 atoms, 48 k-points, bands at 6 k-points): 3.6 min on 16 vCPUs (AMD EPYC).", "Together these used 2.6 vCPU-hours."]}}